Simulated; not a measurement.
{"formula": "FeCO3", "space_group": "C2/c", "property": "relaxed structure and ground state", "method": {"name": "r²SCAN+U (U = 2.5 eV on Fe)", "program": "dft", "in_general": "The crystal is relaxed with density functional theory in a plane-wave PAW code, using r²SCAN+U, with spin. That is r²SCAN, a meta-GGA functional, with Dudarev's U of 1.4 eV on Ti, 1 eV on V, 1 eV on Cr, 1.7 eV on Mn, 2.5 eV on Fe, 2.3 eV on Co, 2.4 eV on Ni, 2.7 eV on Mo and 3 eV on W. DFT starts from a learned potential's guess (PET-MAD or PET-OMat) where that lies near the starting structure, and from the starting structure too where the guess goes far. A few collinear magnetic orders are tried wherever a moment survives, and the relaxation keeps the starting symmetry unless such an order, or an order of the orbitals, lowers it. All this is at 0 K, for perfectly ordered crystals, without zero-point energy, spin–orbit coupling or long-range dispersion forces. Each U acts on the metal's d orbitals, made orthogonal to its neighbours' orbitals. Shinagawa et al. fitted the values to oxides' enthalpies and cathodes' voltages (2026, arXiv:2611.35542), and we refitted V's and Fe's to measured enthalpies, since theirs act on other orbitals and are too strong on these. With a U the d electrons can settle in several states. So where a magnetic ion's electrons have a choice of orbitals, or a magnet has little or no gap, the DFT code searches for the lowest state within the cell. Where its orbitals have less symmetry than the crystal, the atoms are free to follow. Bonding puts some charge into orbitals that are formally empty, most often under 0.4 of an electron for each orbital and spin, but up to about 0.75 in those that point at the anions around trivalent or tetravalent Mn or Ni. So a d shell's printed occupations add up to more than its ion's count, by about 0.3 for a divalent ion in an oxide, 1 for a trivalent one, 2 for a tetravalent one, and 2 to 4.5 where it is formally empty.", "caveats": ["The reference energies of O₂, F₂, Cl₂ and each metal with a U, and most values of U, were fitted to measured formation enthalpies, which may have included this crystal's.", "Iron's U was chosen here to suit measured enthalpies, one measured voltage and the measured band gap of Fe₂O₃."]}, "caution": "Some of these results are doubtful; see the notes after them.", "values": {"volume_Å3_per_atom": 9.79, "density_g_per_cm3": 3.93, "formation_energy_eV_per_atom": -1.61, "band_gap_eV": 3.28, "least_direct_gap_eV": 3.33, "magnetic_order": "antiferromagnetic", "net_spin_moment_μB_per_formula_unit": 0.0, "largest_atomic_spin_moment_μB": 3.5}, "structure": {"cell": {"a": 8.231, "b": 4.65, "c": 5.779, "beta": 117.69}, "sites": [["Fe", "4c", 0.25, 0.25, 0], ["C", "4e", 0, 0.2483, 0.25], ["O", "4e", 0, 0.5238, 0.25], ["O", "8f", 0.1359, 0.1091, 0.252]], "relaxed_in": "r²SCAN+U (U = 2.5 eV on Fe)", "starting_structure": "a measured one from the Crystallography Open Database", "before_relaxation": {"space_group": "R-3c", "cell": {"a": 4.687, "c": 15.383}, "sites": [["Fe", "6b", 0, 0, 0], ["C", "6a", 0, 0, 0.25], ["O", "18e", 0.2743, 0, 0.25]]}}, "measured": ["Measured at an unlisted temperature, in space group R-3c: a = 4.687 Å and c = 15.383 Å (Elliot, Acta Crystallographica B, 2010; COD 2104746). The relaxed volume is 0.4% larger. The relaxed crystal is less symmetric than the measured one: its cell's shape differs by strains of up to 1.4%, and its atoms are displaced by up to 0.03 Å."], "notes_on_the_results": {"notes": ["Relaxed FeCO₃: space group C2/c, 10 atoms in the primitive cell, 9.79 Å³ per atom, 3.93 g/cm³", "The crystal began in space group R-3c with 10 atoms in the primitive cell, and lost some of that symmetry.", "Neighbours: Fe has 6 O (2 at 2.12, 2 at 2.16 and 2 at 2.17 Å) [FeO₆ octahedron, angles 87 to 93°]. C has 3 O (1 at 1.28 and 2 at 1.29 Å). O1 has 1 C at 1.28 Å and 2 Fe at 2.16 Å. O2 has 1 C at 1.29 Å and 2 Fe at 2.12 and 2.17 Å. The shortest Fe–Fe distance is 3.71 Å.", "Formation energy: −1.610 eV per atom, from Fe's fitted energy, graphite (space group P6_3/mmc) and O₂'s fitted energy.", "Magnetism: antiferromagnetic, with no net moment. Spins are parallel out to 3.71 Å, and opposed in all of the Fe–Fe pairs at 3.77 Å and in none at 4.65 Å. The spins form alternating (100) layers, 3.6 Å apart. The moments within atomic spheres, whose radii are about 0.4 of each atom's shortest bond and so grow with it, are Fe ±3.50, O2 ±0.03 μB.", "This is the lowest state found from nine collinear starts. On the structure relaxed from parallel spins, rougher runs with fewer k-points give the states these energies in meV per Fe, by the share of Fe–Fe pairs that are opposed: all at 3.71 Å, all at 3.74 Å and none at 4.68 Å, −5.4; this order (none at 3.71 Å, half at 3.74 Å and half at 4.68 Å), −4.7; all at 3.71 Å, half at 3.74 Å and half at 4.68 Å, −4.6; half at 3.71 Å, half at 3.74 Å and none at 4.68 Å, −4.3; parallel, 0. With each relaxed and with the full k-points, this state lies 7.0 meV per Fe below parallel spins. The order that is lowest in the list has no final run to set against this one, so the pattern of the opposed spins is in doubt. The list leaves out further states, from −3.4 up.", "Occupations of the d shells' natural orbitals, out of 1 for each spin, with U = 2.5 eV on Fe: Fe, majority 1.00 × 3, 0.99 × 2 and minority 0.99, 0.10, 0.08, 0.03, 0.02.", "These electrons may settle in several states, and this is the lowest that a search found in this cell. Their orbitals have less symmetry than the starting structure, and the atoms were free to follow. A run that starts from free atoms' orbitals, with high parallel spins, ends instead in a metal. That lies 158 meV per atom above the lowest state that a search of the orbitals finds, with both on a starting guess that a learned potential had relaxed and DFT hadn't.", "Band gap (r²SCAN+U): 3.28 eV, indirect. The least direct gap is 3.33 eV. That is in the zone of the magnetic cell, which is twice as large as the crystal's primitive cell and folds its bands."], "on_the_method": {"caveats": ["The order that is lowest in the list has no final run to set against this one, so the pattern of the opposed spins is in doubt."]}}, "run_times": {"this_calculation": ["r²SCAN+U single point, 23 runs: from 4 s (10 atoms, 60 k-points, light settings) to 1.7 min (10 atoms, 108 k-points, spin-polarised) on 4 vCPUs (AMD EPYC), summing to 8.9 min.", "r²SCAN+U search for the lowest filling of the orbitals, 3 runs (spin-polarised, light settings): from 67 s (20 atoms, 18 k-points) to 76 s (10 atoms, 30 k-points) on 4 vCPUs (AMD EPYC), summing to 3.6 min.", "r²SCAN+U relaxation (10 atoms, 108 k-points, spin-polarised, 12 steps): 2.7 min on 4 vCPUs (AMD EPYC).", "r²SCAN+U relaxation, 4 runs (spin-polarised): from 43 s (10 atoms, 96 k-points, 12 steps) to 14 min (20 atoms, 54 k-points, 19 steps) on 16 vCPUs, summing to 18 min.", "r²SCAN+U relaxation (20 atoms, 192 k-points, spin-polarised, 2 steps): 5.7 min on 32 vCPUs (Intel Xeon).", "r²SCAN+U relaxation, with its SCF unconverged, 2 runs (20 atoms, spin-polarised): 1.9 min (54 k-points, 4 steps) and 2.6 min (192 k-points) on 16 vCPUs (AMD EPYC).", "r²SCAN+U single point with band energies, 2 runs (20 atoms, 192 k-points, spin-polarised): 39 s (bands at 30 k-points) and 43 s (bands at 186 k-points) on 16 vCPUs (AMD EPYC).", "Together these used 10 vCPU-hours."]}}